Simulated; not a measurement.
{"property": "charge levels of a point defect", "host": "bixbyite Y₂O₃", "formula": "Y2O3", "space_group": "Ia-3", "defect": "F on a site of O", "symbol": "F_O", "method": "The defects' values and the gaps are calculated by DFT, and not measured. The main ones are the hybrid HSE06's, with PBE0's and r²SCAN's beside them where those were obtained. The program is the DFT code, a plane-wave PAW code, at 420 eV, with one mean-value k-point in each supercell. In every functional the cell is held at r²SCAN's lattice, and the host's sites and the distances between them are r²SCAN's. At each charge r²SCAN relaxed many starts in the small cell (sites, bonds made or broken, spins and random moves), and the best of those in the main cell. HSE06 then relaxed the best few at the charges that might be stable, with further starts where a carrier might settle on one atom. PBE0, whose gap is wider, relaxed HSE06's lowest states again. Charged cells have Kumagai and Oba's correction (Phys. Rev. B 89, 195205), by our own code, with the static permittivity. Band edges are the perfect crystal's in the same functional, a hybrid's from a coarse mesh plus r²SCAN's change to a fine one, and they aren't shifted to the measured gap. As a check of the size, r²SCAN's lowest structures were relaxed again in the large cell. There is no spin–orbit coupling, dispersion term or vibrational energy. Each run's spin is collinear and fixed. Open shells with no net spin were tried only on dangling bonds in a covalent crystal, or where some moments had turned over by themselves. Holes on separate anions were mostly tried only with parallel spins, so their net spin is undecided.", "known_error": "Against 60 measured levels of pairs, most of them in Si and none a deep one in an oxide, this method's HSE06 missed by 0.09 eV on average and by at most 0.42, so close levels or spins may be in the wrong order, and 14 of the 60 came out metastable or at or beyond a band's edge. Against 18 measured binding energies HSE06 missed by 0.21 eV on average and by at most 0.74, nearly always binding too strongly. Other functionals' values weren't checked against measurements. Levels in wide-gap oxides and nitrides are probably less sure, since they move with the share of exact exchange. The large cell moved about 95% of r²SCAN's levels and bindings by 0.09 eV or less, though it tends to move a layered host's further. Searching 61 defects again, with three times the random moves, found a lower state in HSE06 for 5 of them, by 0.2 to 0.5 eV, and at 7 of 183 stable charges.", "definitions": "Each charge has the lowest sites, shape and spin that were found for it, so a level may join states on unlike sites. Levels are thermodynamic. Stable charges, structures and unlabelled values are HSE06's. A level at or just beyond an edge is of a localised state, and may lie inside the real gap, above all where HSE06's is too narrow. Another functional's values are for the same charges, from its own valence band, and may lie outside its own gap. They're left out where no such state was obtained in it, or its lowest isn't counted. A state isn't counted if a carrier has over 30% of its weight spread on the far half of the atoms, so shallow, hydrogen-like levels are missing, and such a donor or acceptor shows as charged across the gap. Nor is one in which the host breaks down at an extreme charge, by joining its anions with more holes than the parts bring or by further atoms leaving their sites, though most that have a milder charge's shape do count, as do most pairs with v_O at +2. Such states weren't searched in full. A state's energy is its cell's less the perfect cell's, with its electrons exchanged at the valence band's top and no reservoir for its atoms. Its nearest atoms are in Å from its middle. An atom's moment is the spin in its share of the cell, which can be a neighbour's dangling bond's. A small v is a vacancy.", "band_gap_eV": {"HSE06": 5.66, "PBE0": 6.38, "r2SCAN": 4.68}, "stable_charges_in_HSE06": [1, -1], "charge_transition_levels": [{"transition": "(+1/-1)", "above_valence_band_eV": {"HSE06": 5.08, "PBE0": 5.47, "r2SCAN": 4.32, "r2SCAN_in_the_large_cell": 4.31}, "below_conduction_band_in_HSE06_eV": 0.57}], "levels_of_metastable_charges_between": [{"transition": "(+1/0)", "above_valence_band_eV": {"HSE06": 5.08, "PBE0": 5.47, "r2SCAN": 4.3, "r2SCAN_in_the_large_cell": 4.31}, "below_conduction_band_in_HSE06_eV": 0.58}, {"transition": "(0/-1)", "above_valence_band_eV": {"HSE06": 5.09, "PBE0": 5.46, "r2SCAN": 4.33, "r2SCAN_in_the_large_cell": 4.31}, "below_conduction_band_in_HSE06_eV": 0.57}], "states": [{"method": "HSE06", "charge": 1, "stable_for_fermi_levels_eV": [0.0, 5.08], "net_spin_μB": 0, "structure": "One F lies on a 4-fold site of O, with 4 Y at 2.35 to 2.48 Å and 5 O at 2.87 to 3.02 Å.", "energy_eV": {"HSE06": -244.608}, "of_which_Kumagai_Oba_correction_eV": 0.124, "nearest_atoms": ["F 0.00 0.00 0.00", "Y -1.07 -1.19 -1.72", "Y 1.73 -0.80 1.44", "Y -1.05 1.62 1.45", "Y 1.35 1.59 -1.34", "O 0.48 0.14 -2.82", "O 0.39 0.49 2.80", "O 2.85 0.47 -0.11", "O 0.48 2.86 0.31", "O -2.02 -2.25 -0.03"]}, {"method": "HSE06", "charge": 0, "stable_for_fermi_levels_eV": null, "net_spin_μB": 1, "structure": "One F lies on a 4-fold site of O, with 4 Y at 2.33 to 2.60 Å and 4 O at 2.87 to 2.94 Å. Its largest moments, in μB, are 0.23 on Y.", "energy_eV": {"HSE06": -239.528}, "of_which_Kumagai_Oba_correction_eV": 0}, {"method": "HSE06", "charge": -1, "stable_for_fermi_levels_eV": [5.09, 5.66], "net_spin_μB": 0, "structure": "One F lies between the sites, with 4 Y at 2.30 to 2.40 Å and 5 O at 2.56 to 2.63 Å. A 4-fold site of O is empty, 2.38 Å from the F.", "energy_eV": {"HSE06": -234.44}, "of_which_Kumagai_Oba_correction_eV": 0.103, "nearest_atoms": ["F 0.03 -1.19 -0.03", "Y 1.56 0.08 1.17", "Y -1.35 0.03 -1.40", "Y -1.44 2.84 0.90", "Y 1.25 2.48 -1.47", "Y -1.33 -2.44 1.49", "Y 1.19 -2.79 -1.40", "O 0.02 -0.88 2.51", "O 2.56 -1.25 -0.46", "O 0.10 -1.26 -2.64", "O -2.59 -1.38 -0.07", "O -0.40 -3.79 -0.07", "O -2.85 1.52 -0.41", "O -0.35 1.62 -2.80", "O 2.82 1.61 -0.09", "O 0.07 4.08 -0.43"], "next_state_found": {"method": "HSE06", "higher_by_eV": {"HSE06": 0.43}, "net_spin_μB": 0, "structure": "One F lies on a 4-fold site of O, with 4 Y at 2.30 to 2.81 Å and 3 O at 2.84 to 2.95 Å."}}, {"method": "HSE06", "charge": -2, "stable_for_fermi_levels_eV": null, "net_spin_μB": 1, "structure": "One F lies between the sites, with 4 Y at 2.29 to 2.39 Å and 5 O at 2.55 to 2.62 Å. A 4-fold site of O is empty, 2.41 Å from the F. Its largest moments, in μB, are 0.14 on Y and 0.11 on Y.", "energy_eV": {"HSE06": -228.609}, "of_which_Kumagai_Oba_correction_eV": 0.417}, {"method": "HSE06", "charge": -3, "stable_for_fermi_levels_eV": null, "net_spin_μB": 2, "structure": "One F lies between the sites, with 4 Y at 2.31 to 2.40 Å and 5 O at 2.57 to 2.68 Å. A 4-fold site of O is empty, 2.31 Å from the F. Its largest moments, in μB, are 0.15 on Y.", "energy_eV": {"HSE06": -222.999}, "of_which_Kumagai_Oba_correction_eV": 0.869}, {"method": "HSE06", "charge": -4, "stable_for_fermi_levels_eV": null, "net_spin_μB": 1, "structure": "One F lies between the sites, with 4 Y at 2.32 to 2.41 Å and 5 O at 2.57 to 2.70 Å. A 4-fold site of O is empty, 2.30 Å from the F. Its largest moments, in μB, are -0.14 on Y and -0.11 on Y.", "energy_eV": {"HSE06": -216.881}, "of_which_Kumagai_Oba_correction_eV": 1.541}, {"method": "HSE06", "charge": -5, "stable_for_fermi_levels_eV": null, "net_spin_μB": 0, "structure": "One F lies on a 4-fold site of O, with 4 Y at 2.34 to 2.48 Å and 4 O at 2.74 to 2.93 Å.", "energy_eV": {"HSE06": -210.261}, "of_which_Kumagai_Oba_correction_eV": 2.47}], "search": {"charges_tried": [-5, -4, -3, -2, -1, 0, 1], "r2SCAN_relaxations_in_the_small_cell": 528, "r2SCAN_relaxations_in_the_main_cell": 39, "HSE06_relaxations": 19}, "host_crystal": {"lattice": "relaxed in r²SCAN", "primitive_cell_Å": ["5.3046 5.3046 5.3046", "5.3046 -5.3046 -5.3046", "-5.3046 5.3046 -5.3046"], "atoms_Å": ["Y 0.0000 0.0000 0.0000", "Y 0.0000 5.3046 0.0000", "Y 0.0000 0.0000 -5.3046", "Y 5.3046 0.0000 0.0000", "Y -2.3069 5.3046 -2.6523", "Y 7.6115 0.0000 -2.6523", "Y 2.3069 0.0000 -2.6523", "Y 2.9977 5.3046 -2.6523", "Y 2.6523 2.9977 0.0000", "Y 2.6523 2.3069 -5.3046", "Y 7.9569 2.3069 0.0000", "Y -2.6523 2.9977 -5.3046", "Y 0.0000 2.6523 -7.6115", "Y 5.3046 2.6523 2.3069", "Y 5.3046 2.6523 -2.9977", "Y 0.0000 2.6523 -2.3069", "O 1.0434 1.4936 -3.9266", "O 4.2612 3.8110 -1.3780", "O -1.0434 3.8110 -3.9266", "O 6.3480 1.4936 -1.3780", "O 1.0434 9.1156 -1.3780", "O 4.2612 -3.8110 -3.9266", "O -1.0434 6.7981 -1.3780", "O 6.3480 -1.4936 -3.9266", "O 1.3780 6.3480 -3.8110", "O 3.9266 -1.0434 -1.4936", "O 1.3780 4.2612 -1.4936", "O 3.9266 1.0434 -3.8110", "O 3.9266 6.3480 3.8110", "O 1.3780 -1.0434 -9.1156", "O 3.9266 4.2612 1.4936", "O 1.3780 1.0434 -6.7981", "O 1.4936 6.6826 1.0434", "O 3.8110 -1.3780 -6.3480", "O 3.8110 6.6826 -1.0434", "O 1.4936 -1.3780 -4.2612", "O 3.8110 3.9266 -4.2612", "O 1.4936 1.3780 -1.0434", "O 1.4936 3.9266 -6.3480", "O 3.8110 1.3780 1.0434"], "static_permittivity_in_r2SCAN_xx_yy_zz": [12.8, 12.8, 12.8], "supercells": {"small": {"atoms": 80, "nearest_image_Å": 10.6}, "main": {"atoms": 160, "nearest_image_Å": 15, "matrix": [[-1, 1, 0], [0, -1, 1], [1, 2, 1]], "k_point": [-0.02, -0.23, -0.25]}, "large": {"atoms": 320, "nearest_image_Å": 18.4}}}, "notes_on_the_results": {"notes_with_values_in_HSE06_unless_they_name_another_method": ["In HSE06 the host traps a hole by itself, 0.13 eV from the band's edge, so a further one that a defect holds no more than 0.05 eV deeper isn't counted."]}, "run_times": ["search of many r²SCAN relaxations, four at a time, in the small cell, 7 runs (80 atoms): 1,078 to 3,555 s each on 16 vCPUs (AMD EPYC).", "r²SCAN relaxation, in the main cell, 40 runs: 56 to 561 s each on 8 vCPUs (AMD EPYC).", "HSE06 band edges, in the primitive cell (40 atoms): 18 s on 32 vCPUs (AMD EPYC).", "r²SCAN band edges, in the primitive cell, 2 runs (40 atoms): 7 to 10 s each on 32 vCPUs (AMD EPYC).", "HSE06 relaxation, in the main cell, 20 runs: 6 to 23 s each on one H100.", "r²SCAN relaxation, in the large cell, 7 runs: 5 to 18 s each on one H100.", "PBE0 relaxation, in the main cell, 7 runs: 6 to 19 s each on one H100.", "PBE0 band edges, in the primitive cell (40 atoms): 13 s on 32 vCPUs (AMD EPYC)."]}